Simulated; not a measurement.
{"formula": "SrYCoO4", "space_group": "I4mm", "property": "Bader charges", "method": {"name": "r²SCAN+U (U = 2.3 eV on Co), with Bader's analysis of the density", "program": "our DFT code", "known_error": "In our tests on over 100 crystals, our DFT code's and VASP's mean charges of an element differed by 0.01 e in the median, and by about 0.3 e at most, in perchlorates, where our DFT code's match a calculation with all the electrons."}, "notes": ["Sites are numbered by element in the order of the structure's list, and are given only where an element's atoms differ by 0.05 e or more.", "A Bader charge is not an oxidation state: in a salt it's usually smaller, and in an alloy it also counts how the atoms share the space.", "Our own script averages the atoms' charges, and gives any maximum of the density on a bond between two like atoms of a non-metal or metalloid to those atoms.", "The remaining notes are on the crystal's structure and ground state.", "In a compound of low-spin Fe, Co or Ni without moments, the gap in r²SCAN+U can be too wide as well as too narrow."], "values": {"mean_charges_e": {"Sr": 1.58, "Y": 2.21, "Co": 1.49, "O": -1.32}, "charges_of_unlike_sites_e": {"O1": -1.4, "O2": -1.34, "O3": -1.27}, "mean_basin_volumes_Å3": {"Sr": 14.9, "Y": 12.7, "Co": 7.0, "O": 12.1}}, "structure": {"cell": {"a": 3.73, "c": 11.929}, "sites": [["Sr", "2a", 0, 0, 0], ["Y", "2a", 0, 0, 0.28], ["Co", "2a", 0, 0, 0.6398], ["O", "2a", 0, 0, 0.4699], ["O", "2a", 0, 0, 0.8018], ["O", "4b", 0, 0.5, 0.1554]], "relaxed_in": "r²SCAN+U (U = 2.3 eV on Co)", "starting_structure": "a calculated one from the Materials Project"}, "ground_state": {"method": "r²SCAN+U", "program": "our DFT code", "energy_above_hull_meV_per_atom": 54, "magnetic_order": "none"}, "run_times": {"this_property": ["Our DFT code, r²SCAN+U single point with Bader charges (7 atoms, 512 k-points): 20 s on 4 vCPUs (AMD EPYC)."]}}